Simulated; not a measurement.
{"formula": "P2N6H10S", "space_group": "P2_1/c", "property": "point defect", "of": {"defect": "Cl on S's site"}, "method": {"name": "HSE06 supercell at one k-point, with the atoms held where r²SCAN+rVV10 left them after a search in PBEsol, and corrected for its size", "program": "VASP 6.6.1, with our DFT code for the band gap and the permittivities, and pydefect 0.10.1 for the correction"}, "notes": ["Charges from +1 to −1 were calculated, in a supercell of 152 atoms whose images lie 11.7 Å apart. There, at one mean-value k-point, away from Γ, VASP relaxed ten defect structures with PBEsol, and then, with r²SCAN+rVV10, the best at each charge that the defect held. A relaxation stops, often at its first step in the second functional, once it is predicted to gain under 4 meV more in the first or 8 meV in the second, and that gain is counted. One that runs out of steps may have up to 50 meV left. The size correction (after Kumagai and Oba) uses a static permittivity of 4.4 to 6.3 by axis.", "Only the nearest neighbours are listed, so longer bonds may be left out.", "The remaining notes are on the crystal's structure and ground state.", "In a crystal of molecules, the gap in r²SCAN+rVV10 was typically 35 to 45% narrower than by G₀W₀ in our tests."], "caution": "Some of these results are doubtful; see the notes after them.", "values": {"host_band_gap_eV": 5.65, "stable_charges": [1, -1], "transition_levels": [{"charges": "+1/-1", "above_valence_band_eV": 2.72, "below_conduction_band_eV": 2.93}]}, "structure": {"cell": {"a": 9.954, "b": 7.555, "c": 9.862, "beta": 107.38}, "sites": [["P", "4e", 0.1345, 0.0851, 0.2152], ["P", "4e", 0.3074, 0.6985, 0.6583], ["N", "4e", 0.0125, 0.5631, 0.2424], ["N", "4e", 0.0803, 0.2203, 0.0761], ["N", "4e", 0.1689, 0.6159, 0.6813], ["N", "4e", 0.2995, 0.5895, 0.1267], ["N", "4e", 0.339, 0.6026, 0.523], ["N", "4e", 0.4389, 0.6881, 0.8076], ["H", "4e", -0.0053, 0.1758, -0.0031], ["H", "4e", 0.0186, 0.0389, 0.6769], ["H", "4e", 0.0581, 0.6766, 0.2208], ["H", "4e", 0.1569, 0.242, 0.5329], ["H", "4e", 0.2691, 0.542, 0.0261], ["H", "4e", 0.263, 0.5242, 0.4601], ["H", "4e", 0.2971, 0.4998, 0.2027], ["H", "4e", 0.3993, 0.6631, 0.4693], ["H", "4e", 0.4516, 0.5649, 0.8517], ["H", "4e", 0.4687, 0.2347, 0.7032], ["S", "4e", 0.2975, 0.2078, 0.3538]], "relaxed_in": "r²SCAN+rVV10", "starting_structure": "a calculated one from the Materials Project"}, "ground_state": {"method": "r²SCAN+rVV10", "program": "our DFT code", "energy_above_hull_meV_per_atom": 0, "magnetic_order": "none"}, "notes_on_the_results": {"notes": ["VASP then ran HSE06 on three of the defect's structures and on the perfect cell, with the atoms held. Those are the states that were stable in r²SCAN or might become so, and the hybrid hasn't tested any other charge. The valence-band top is the perfect cell's highest level, moved by r²SCAN's step from its k-point to the true top, and the gap of 5.7 eV is HSE06's by our DFT code.", "As the Fermi level rises through the gap, the defect's charge goes from +1 to −1. (+1/−1) lies 2.72 eV above the valence-band top and 2.93 eV below the conduction-band bottom. It takes more than one electron at once (negative U), and there the charge 0 lies 0.35 eV higher.", "Counting from the valence-band top, the study from r²SCAN+rVV10's energies, in the same gap, has (+1/−1) at 2.66 eV.", "At a charge of +1, it has 1 P at 2.09 Å, where S had 1 P at 2.01 Å. At a charge of −1, it has 9 H at 2.17 to 3.06 Å and 1 P at 3.10 Å, where S had 1 P at 2.01 Å and 2 H at 2.57 Å, and lies 0.8 Å off the site, and 2 H atoms have moved 0.8 to 0.9 Å off their sites.", "HSE06 often makes so wide a gap too narrow, by a few tenths of an eV or, in the widest, by over 2 eV, so levels may lie further from one edge or both than is given, and one just inside the true gap may be missed."], "on_the_method": {"known_error": "Twenty donors' levels were 0.13 eV from measured ones on average, but the eight deeper than 0.1 eV were 0.3 off and the worst 1.2."}}, "run_times": {"this_property": ["Our DFT code, r²SCAN single point, 2 runs (76 atoms): 9 s (18 k-points) and 29 s (60 k-points) on 16 vCPUs (Intel Xeon).", "Our DFT code, r²SCAN single point with band energies, 3 runs (76 atoms): from 8 s (18 k-points, bands at 5 k-points) to 42 s (18 k-points, bands at 68 k-points) on 16 vCPUs, summing to 73 s.", "Our DFT code, HSE06 single point (76 atoms, 8 k-points): 89 s on 32 vCPUs (Intel Xeon).", "Our DFT code, r²SCAN DFPT Γ-point phonons, permittivity and Born charges with their ground state (76 atoms, 18 k-points, further k-points of its own for the field's response): 4.8 min on 16 vCPUs (Intel Xeon).", "pydefect, finite-size charge corrections, 15 runs: 2 to 3 s each on 4 vCPUs, summing to 32 s.", "Its runs, timed or not, include those on the perfect crystal, and the semilocal search for the defect's structures."]}}